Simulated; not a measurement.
{"formula": "Zr3Rh2PdZnAl2", "space_group": "Amm2", "property": "Bader charges", "method": {"name": "r²SCAN, with Bader's analysis of the density", "program": "our DFT code", "known_error": "In our tests on over 100 crystals, our DFT code's and VASP's mean charges of an element differed by 0.01 e in the median, and by about 0.3 e at most, in perchlorates, where our DFT code's match a calculation with all the electrons."}, "notes": ["A Bader charge is not an oxidation state: in a salt it's usually smaller, and in an alloy it also counts how the atoms share the space.", "Our own script averages the atoms' charges, and gives any maximum of the density on a bond between two like atoms of a non-metal or metalloid to those atoms.", "Electrons between the atoms, as in an electride, count as an atom's unless the density has a maximum there."], "structure": {"cell": {"a": 3.43, "b": 12.399, "c": 7.259}, "sites": [["Zr", "2a", 0, 0, 0], ["Zr", "4d", 0, 0.2015, 0.3811], ["Rh", "4e", 0.5, 0.1705, 0.0828], ["Pd", "2a", 0, 0, 0.5871], ["Zn", "2b", 0.5, 0, 0.3179], ["Al", "4e", 0.5, 0.1283, 0.7195]], "relaxed_in": "r²SCAN", "starting_structure": "a calculated one from the Open Quantum Materials Database"}, "values": {"mean_charges_e": {"Zr": 1.6, "Rh": -2.27, "Pd": -2.37, "Zn": -0.23, "Al": 1.18}, "mean_basin_volumes_Å3": {"Zr": 14.1, "Rh": 25.0, "Pd": 25.7, "Zn": 15.6, "Al": 10.4}}, "ground_state": {"method": "r²SCAN", "program": "our DFT code", "energy_above_hull_meV_per_atom": 1, "magnetic_order": "none"}, "run_times": {"this_property": ["Our DFT code, r²SCAN single point with Bader charges (9 atoms, 576 k-points): 51 s on 4 vCPUs (AMD EPYC)."]}}